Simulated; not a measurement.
{"material": "AlN with Gd on 16.7% of the cation sites, as a (0001) film at 0% biaxial strain", "wanted": "its permittivity, stiffness and piezoelectric constants", "series": ["AlN with 8 X on cation sites, in a cell of 48 formula units, as a film at 0% strain: the element X changes", "AlN with n Gd on cation sites, in a cell of 48 formula units, as a film at 0% strain: the number n changes", "AlN with 8 Gd on cation sites, in a cell of 48 formula units, as a film: the strain changes"], "method": "Plane-wave PAW DFT in our DFT code, at 0 K, in a neutral periodic cell of 48 formula units, Al40Gd8N48, with a smooth cutoff centred at 570 eV (510 in HSE06). Structures were searched with the learned potential PET-MAD, and relaxed on the forces of r²SCAN+rVV10. The cations are in one fixed quasi-random arrangement. The film is a bulk cell with no surfaces, whose plane is held at this strain from the same composition's stress-free wurtzite phase (positive is tensile). Its height is free. The 4f shell of Gd is held in the core. Values in r²SCAN, PBEsol and LDA are each relaxed again in that functional, on its own lattice. Gaps are between the last filled and the first empty level on four k-points that include Γ, after a search for lower electronic states, and HSE06's are on the r²SCAN+rVV10 structures. Optical permittivities and Born charges are by perturbation theory, on k-points that our DFT code refines. The ions' harmonic response, the stiffness and the Berry phases are by finite differences on the k-point (¼, ¼, ¼).", "definitions": "Permittivities are relative and at fixed strain, stiffnesses are at fixed field, and piezoelectric constants are the proper ones. All are those of one domain, with no part from moving walls, hopping defects or a change of phase. Axis 3 is c, from a cation to the anion that it bonds along c, and the tensors are averaged about it. d33f = e33/C33 and e31f = e31 − e33·C13/C33 are a clamped film's, kt² = e33²/(e33² + ε₀·ε33·C33), and the sound speed is the longitudinal one at open circuit. Stiffnesses are the slopes of the stress in the strained state, and C13 is that of σ3. The effective polar frequency is that at which one vibration with all the Born charges' strength would give the ions' part of the permittivity. The shifts are means along axis 3, for a field or a strain along it, and linearity is tested only there. Coordinations are Hoppe's effective ones.", "known_errors": ["Mean errors of r²SCAN+rVV10 against measurements at room temperature, with marks that were set beforehand: undoped wurtzites' stiffness, 5% on 15 values (mark 10%); undoped wurtzites' piezoelectric constants, 17% on 6 values (mark 20%); undoped wurtzites' static permittivity, 8% on 5 values (mark 15%); AlScN's stiffness, 5% on 14 values (mark 10%) and 8% on 6 changes with doping (mark 50%); AlScN's piezoelectric constants e, 10% on 11 values (mark 20%) and 22% on 2 changes with doping (mark 50%); AlScN's piezoelectric constants d, 13% on 7 values (mark 30%); d33 in wurtzite alloys other than AlScN, 57% on 4 values (mark 30%), which misses; their gain in d33, 37% on 6 changes with doping (mark 50%); AlN alloys' coupling, 36% on 7 values (mark 30%) and 65% on 2 changes with doping (mark 50%), which misses; AlN alloys' sound speed, 6% on 5 values (mark 7%) and 20% on 3 changes with doping (mark 50%); AlN alloys' static permittivity, 19% on 8 values (mark 20%); wurtzites' optical permittivity, 12% on 11 values (mark 10%) and 37% on 5 changes with doping (mark 50%), which misses.", "For AlN and its alloys alone, the sizes were off by these amounts: static permittivity −35 to +15% (9 values); constants e −13 to +24% (14 values); constants d −22 to +28% (9 values); coupling −4 to +94% (7 values); stiffness −16 to +14% (19 values); optical permittivity −6 to −3% (3 values).", "Most alloys' measured values are films' or resonators', and laboratories differ by up to about half, so that error may not all be the method's. Strained films, GaN's piezoelectric constants and hosts other than AlN, GaN and ZnO weren't checked against measurements.", "Against denser k-meshes, in three alloys, the semilocal permittivities, stiffnesses and e33 moved by 0.2% at most, and the shears' e by under 2%.", "In 8 polar cells VASP, along our DFT code's patterns of shifts, differed on average by 12.6% in the ions' part of ε33, 1.2% in e33 and 0.3% in C33.", "In 12 nitride alloys, the standard deviation between two or three quasi-random arrangements was 0 to 8% in e33, 1 to 12% in d33f and 0 to 5% in ε33."], "phases": {"wurtzite": {"static_permittivity_33": {"r²SCAN+rVV10": 11.41, "r²SCAN": 11.47, "PBEsol": 12.16, "LDA": 11.88}, "static_permittivity_11": {"r²SCAN+rVV10": 9.41, "r²SCAN": 9.43, "PBEsol": 9.94, "LDA": 9.76}, "optical_permittivity_33": {"r²SCAN+rVV10": 4.97, "r²SCAN": 4.95, "PBEsol": 5.44, "LDA": 5.35}, "optical_permittivity_11": {"r²SCAN+rVV10": 4.85, "r²SCAN": 4.83, "PBEsol": 5.29, "LDA": 5.21}, "e33_C_per_m2": {"r²SCAN+rVV10": 1.58, "r²SCAN": 1.54, "PBEsol": 1.71, "LDA": 1.77}, "e31_C_per_m2": {"r²SCAN+rVV10": -0.69, "r²SCAN": -0.66, "PBEsol": -0.72, "LDA": -0.76}, "e15_C_per_m2": {"r²SCAN+rVV10": -0.41, "r²SCAN": -0.39, "PBEsol": -0.42, "LDA": -0.45}, "d33f_pm_per_V": {"r²SCAN+rVV10": 5.24, "r²SCAN": 5.1, "PBEsol": 6.18, "LDA": 6.11}, "e31f_C_per_m2": {"r²SCAN+rVV10": -1.29, "r²SCAN": -1.24, "PBEsol": -1.43, "LDA": -1.49}, "thickness_coupling_kt2_percent": {"r²SCAN+rVV10": 7.6, "r²SCAN": 7.2, "PBEsol": 8.9, "LDA": 9.3}, "C33_GPa": {"r²SCAN+rVV10": 302, "r²SCAN": 301, "PBEsol": 276, "LDA": 290}, "C11_GPa": {"r²SCAN+rVV10": 312, "r²SCAN": 312, "PBEsol": 293, "LDA": 307}, "C12_GPa": {"r²SCAN+rVV10": 137, "r²SCAN": 134, "PBEsol": 132, "LDA": 140}, "C13_GPa": {"r²SCAN+rVV10": 115, "r²SCAN": 113, "PBEsol": 114, "LDA": 121}, "C44_GPa": {"r²SCAN+rVV10": 92, "r²SCAN": 92, "PBEsol": 85, "LDA": 88}, "sound_speed_along_c_km_per_s": {"r²SCAN+rVV10": 8.5, "r²SCAN": 8.49, "PBEsol": 8.2, "LDA": 8.32}, "gap_eV": {"r²SCAN+rVV10": 3.71, "r²SCAN": 3.74, "PBEsol": 3.1, "LDA": 3.23, "HSE06": 4.45}, "lattice_constants_A": {"r²SCAN+rVV10": [3.227, 5.106], "r²SCAN": [3.232, 5.114], "PBEsol": [3.234, 5.103], "LDA": [3.208, 5.061]}, "what_explains_them_in_r²SCAN+rVV10": {"c_over_a": 1.582, "mean_u": 0.3852, "least_and_most_buckling_of_a_column_A": [0.18, 0.71], "volume_per_cation_site_A3": 23.03, "density_g_per_cm3": 4.521, "by_element": {"Al": {"coordination": 4.0, "bond_A": 1.909, "bader_charge_e": 2.49, "born_charge_11_33_e": [2.59, 2.71], "shift_against_N_pm_per_MV_per_cm": 0.25, "shift_against_N_pm_per_percent_of_strain": 0.82}, "Gd": {"coordination": 4.0, "bond_A": 2.238, "bader_charge_e": 1.87, "born_charge_11_33_e": [3.22, 3.42], "shift_against_N_pm_per_MV_per_cm": 0.42, "shift_against_N_pm_per_percent_of_strain": 2.24}, "N": {"coordination": 3.6, "bond_A": 1.924, "bader_charge_e": -2.39, "born_charge_11_33_e": [-2.7, -2.83]}}, "mean_stress_in_the_plane_GPa": 0.0, "effective_polar_frequency_11_33_per_cm": [589, 519], "ions'_part_of_the_permittivity_33": {"linear": 6.44, "between fields of ±1 MV/cm": 6.43}, "with_the_ions_clamped": {"e33_C_per_m2": -0.54, "C33_GPa": 410}, "ions'_part_of_e33_C_per_m2": {"linear": 2.12, "between strains of ±0.5%": 2.12}}}}, "changes": {"from": "AlN with Gd on 16.7% of the cation sites, stress-free", "the wurtzite phase's static permittivity along c": {"r²SCAN+rVV10": 0.0, "r²SCAN": 0.0, "PBEsol": 0.0, "LDA": 0.0, "methods_agree_on_the_sign": "too close to tell"}, "the wurtzite phase's e33, in C/m²": {"r²SCAN+rVV10": 0.0, "r²SCAN": 0.01, "PBEsol": 0.01, "LDA": 0.0, "methods_agree_on_the_sign": "too close to tell"}, "the wurtzite phase's d33 with its plane clamped, in pm/V": {"r²SCAN+rVV10": 0.0, "r²SCAN": 0.01, "PBEsol": 0.01, "LDA": 0.01, "methods_agree_on_the_sign": "too close to tell"}, "the wurtzite phase's thickness coupling kt², in %": {"r²SCAN+rVV10": 0.0, "r²SCAN": 0.1, "PBEsol": 0.0, "LDA": 0.0, "methods_agree_on_the_sign": "too close to tell"}, "the wurtzite phase's C33, in GPa": {"r²SCAN+rVV10": 0, "r²SCAN": 0, "PBEsol": 0, "LDA": 0, "methods_agree_on_the_sign": "too close to tell"}}, "r²SCAN+rVV10_structure_of_the_wurtzite_phase": {"cell_A": [[9.682, 0.0, 0.0], [0.0, 11.18, 0.0], [0.0, 0.0, 10.211]], "fractional_positions": {"Al": "0.0030 0.0003 0.9991; 0.1612 0.2469 0.9972; 0.9962 0.1608 0.2460; 0.1612 0.4076 0.2439; 0.9917 0.0001 0.5000; 0.1526 0.2516 0.4958; 0.9962 0.1657 0.7486; 0.1600 0.4075 0.7543; 0.0099 0.5051 0.9942; 0.1578 0.7554 0.0039; 0.0049 0.6761 0.2484; 0.1559 0.9256 0.2464; 0.9936 0.5000 0.5089; 0.1510 0.7591 0.5027; 0.9946 0.6688 0.7503; 0.1543 0.9218 0.7556; 0.3273 0.9991 0.0008; 0.4987 0.2519 0.0070; 0.3279 0.1757 0.2433; 0.5092 0.3994 0.2482; 0.5067 0.2437 0.4914; 0.3273 0.1573 0.7533; 0.3292 0.4893 0.0154; 0.4968 0.7532 0.9978; 0.5045 0.9275 0.2548; 0.5117 0.7558 0.5139; 0.4997 0.9198 0.7517; 0.8328 0.2525 0.9909; 0.6715 0.1593 0.2565; 0.6760 0.9964 0.5015; 0.8331 0.2491 0.5078; 0.6674 0.1621 0.7408; 0.8415 0.4195 0.7529; 0.6656 0.5003 0.9990; 0.8462 0.7508 0.9955; 0.8420 0.9198 0.2558; 0.6780 0.5005 0.5141; 0.8354 0.7489 0.5091; 0.6775 0.6734 0.7544; 0.8419 0.9144 0.7461", "Gd": "0.3304 0.0063 0.4918; 0.5080 0.3973 0.7510; 0.3277 0.6725 0.2402; 0.3289 0.4893 0.4788; 0.3252 0.6719 0.7491; 0.6703 0.0035 0.9946; 0.8476 0.4119 0.2489; 0.6700 0.6752 0.2482", "N": "0.9972 0.0043 0.1864; 0.1556 0.2459 0.1836; 0.9927 0.1631 0.4381; 0.1254 0.4051 0.4261; 0.9971 0.0058 0.6876; 0.1617 0.2440 0.6890; 0.9972 0.1649 0.9359; 0.1665 0.4107 0.9424; 0.0319 0.5204 0.1769; 0.1461 0.7716 0.1846; 0.9959 0.6630 0.4401; 0.1383 0.9129 0.4297; 0.0049 0.5014 0.6974; 0.1347 0.7676 0.6861; 0.0050 0.6661 0.9352; 0.1645 0.9187 0.9441; 0.3301 0.0069 0.2006; 0.5061 0.2362 0.1920; 0.3272 0.2021 0.4261; 0.5360 0.4039 0.4404; 0.3245 0.9930 0.7105; 0.4936 0.2099 0.6718; 0.3322 0.1676 0.9442; 0.4950 0.4171 0.9662; 0.3362 0.4672 0.2071; 0.4995 0.7819 0.1750; 0.3319 0.6945 0.4731; 0.5242 0.9095 0.4393; 0.3153 0.4822 0.6931; 0.5246 0.7621 0.6967; 0.3274 0.6599 0.9805; 0.4771 0.9094 0.9336; 0.6736 0.9983 0.2137; 0.8304 0.2248 0.1763; 0.6739 0.1616 0.4443; 0.8340 0.4147 0.4693; 0.6735 0.9970 0.6982; 0.8324 0.2511 0.6946; 0.6607 0.1958 0.9228; 0.8400 0.4208 0.9469; 0.6529 0.4891 0.1800; 0.8573 0.7651 0.1805; 0.6698 0.6640 0.4676; 0.8353 0.9115 0.4458; 0.6887 0.5121 0.7003; 0.8371 0.7519 0.6943; 0.6698 0.6703 0.9483; 0.8589 0.9072 0.9294"}}, "run_times": ["one phase's search with PET-MAD, and its r²SCAN+rVV10 relaxations in our DFT code (96 atoms): 171 s on 4 vCPUs (AMD EPYC).", "one phase's search with PET-MAD, and its r²SCAN+rVV10 relaxations in our DFT code (96 atoms): 135 s on 8 vCPUs (AMD EPYC).", "one phase's r²SCAN+rVV10 relaxations in our DFT code as a clamped film, with starts and steps from PET-MAD (96 atoms): 166 s on 8 vCPUs (AMD EPYC).", "r²SCAN+rVV10 relaxations and responses to fields and strains, for 1 phase, in our DFT code (96 atoms): 557 s on 16 vCPUs (AMD EPYC).", "the phases relaxed again in r²SCAN, in our DFT code, with steps from PET-MAD (96 atoms): 75 s on 8 vCPUs (AMD EPYC).", "r²SCAN relaxations and responses to fields and strains, for 1 phase, in our DFT code (96 atoms): 368 s on 16 vCPUs (AMD EPYC).", "the phases relaxed again in PBEsol, in our DFT code, with steps from PET-MAD (96 atoms): 99 s on 8 vCPUs (AMD EPYC).", "PBEsol relaxations and responses to fields and strains, for 1 phase, in our DFT code (96 atoms): 218 s on 16 vCPUs (AMD EPYC).", "the phases relaxed again in LDA, in our DFT code, with steps from PET-MAD (96 atoms): 71 s on 8 vCPUs (AMD EPYC).", "LDA relaxations and responses to fields and strains, for 1 phase, in our DFT code (96 atoms): 208 s on 16 vCPUs (AMD EPYC).", "HSE06 single points in our DFT code, with a search for lower electronic states (96 atoms): 10 s on one H200."]}